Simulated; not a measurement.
{"material": "amorphous B₀.₇Hf₀.₃O₁N₀.₄₃ on monolayer MoS₂", "family": "amorphous insulators on monolayer channels", "design": {"channel": "MoS2", "host": "B", "guest": "Hf", "share": 0.3, "nitrogen": 0.3}, "what": "one periodic stack of amorphous B₀.₇Hf₀.₃O₁N₀.₄₃ and monolayer MoS₂, with two interfaces", "formula": "Hf17Mo12B39H8N25O59S24", "method": "A stack is periodic, with one perfect trigonal prismatic sheet of 12 formula units between the two faces of a film of the insulator. The film was melted and quenched alone by the learned potential PET-MAD, with every mass set to 25 u, and four hydrogens on each face, which extra anions balance (two H₂O in an oxide). Restraints kept it within 21 Å, the anions apart, and each hydrogen on an anion near its face. That potential, with D3's dispersion, laid the sheet on the film and set the stack's height. Then r²SCAN+rVV10 relaxed its atoms for up to about eight steps at Γ, and r²SCAN at one other k-point lined up the sheet and the film's middle by the potentials at their atoms. The insulator's edges are medians over 6 cells of the glass alone, which PET-MAD quenched and r²SCAN relaxed. They are from PBE0 with 1/ε∞ of exact exchange, in one snapshot of PET-MAD's zero-point and 300 K vibrations. The sheet is cut from the 2H crystal, as r²SCAN+rVV10 relaxes that. Its edges are the free sheet's in HSE06, each moved as spin–orbit coupling moves r²SCAN's. The code is our DFT code, but for the crystal, the spin–orbit shifts and the glass's ε∞, which are VASP's.", "check_against_measurements": {"summary": "This method failed its check, against 20 barriers for holes by photoemission on MoS₂ and WS₂ of one or more layers. A change of insulator was 1.31 eV off (root mean square), where 0.5 was allowed and predicting no change gives 1.28. The values were 1.0 eV off, and the worst, one each of TiO₂ and ZnO, 2.5 eV. Three changes of channel on silica were 0.95 eV off, against 0.57. Six conduction edges by internal photoemission were from 0.4 eV too low to 1.4 eV too high. These figures are from before hydrogen was tethered to the anions in the melt. The channel's gap, which the barrier for electrons subtracts, is unchecked, as are the density, the permittivity and the bonds.", "properties": {}}, "caveats": ["The barriers rest on the dipoles of the film's faces, which the potential and the assumed amount of hydrogen set, and the standard errors leave that out. The potential feels no long-range field, and nothing keeps a film unpolarised. So a stack's barriers are for the film's middle, between faces whose own can differ by 2 eV. An insulator that is grown on a sheet may meet it quite differently, and its screening of the sheet's gap isn't included.", "A stack has a gap if r²SCAN gives it over 0.3 eV at its one k-point. The others are averaged in, and the mean is unsound if they are the majority.", "By our own rule, a cell is partly crystallised if its cations' strongest Bragg peak is over half a perfect crystal's. Glassy ones have 0.15 to 0.4 of it, and some lie between.", "The hybrid's gaps of these glasses can miss those of real films by about 2 eV either way. Silica's is 9.9 eV against a measured 8.9 (Afanas'ev and Stesmans, 2000).", "The quick quench leaves defects in some films, such as molecules of water, or silicon with under four anions."], "this_stack": {"electron_barrier_ev": 2.58, "hole_barrier_ev": 1.752, "r2scan_gap_at_one_k_point_ev": 1.04}, "mean_of_all_stacks": {"electron_barrier_ev": 2.677, "hole_barrier_ev": 1.661, "percent_with_a_gap": 100.0}, "partly_crystallised": false, "strongest_bragg_peak_of_the_cations": 0.169, "closest_pair_across_without_hydrogen": {"atoms": "S–O", "angstrom": 3.01}, "hydrogens_on_no_anion": 0, "oxygens_with_two_or_more_hydrogens": 0, "quench_ps": 14.7, "structure_from_learned_potential": {"lattice_angstrom": [[11.0, 0.0, 0.0], [-5.5, 9.526, 0.0], [0.0, 0.0, 25.256]], "sites_fractional": [["Mo", 0.1679, 0.6681, 0.0566], ["S", 0.8356, 0.3368, 0.9952], ["S", 0.8345, 0.3355, 0.1184], ["Mo", 0.3347, 0.0018, 0.0562], ["S", 0.0011, 0.6683, 0.9952], ["S", 0.0022, 0.669, 0.1185], ["Mo", 0.1681, 0.1684, 0.0567], ["S", 0.834, 0.8337, 0.9963], ["S", 0.8357, 0.8356, 0.1185], ["Mo", 0.3332, 0.5006, 0.0576], ["S", 0.0013, 0.1689, 0.9954], ["S", 0.0019, 0.1693, 0.1183], ["Mo", 0.5008, 0.8346, 0.0569], ["S", 0.1683, 0.5016, 0.9953], ["S", 0.1672, 0.5025, 0.1188], ["Mo", 0.5003, 0.3348, 0.057], ["S", 0.1676, 0.0016, 0.995], ["S", 0.1688, 0.0021, 0.118], ["Mo", 0.6672, 0.6671, 0.0579], ["S", 0.3342, 0.3355, 0.9953], ["S", 0.3337, 0.3341, 0.1188], ["Mo", 0.8352, 0.002, 0.0569], ["S", 0.5, 0.6658, 0.9967], ["S", 0.5003, 0.6683, 0.1192], ["Mo", 0.6678, 0.1696, 0.0564], ["S", 0.3351, 0.8346, 0.9947], ["S", 0.3344, 0.8357, 0.1181], ["Mo", 0.835, 0.5023, 0.0571], ["S", 0.5011, 0.1697, 0.9949], ["S", 0.5004, 0.1683, 0.118], ["Mo", 0.0019, 0.8347, 0.0569], ["S", 0.6678, 0.5012, 0.9962], ["S", 0.6674, 0.5007, 0.1189], ["Mo", 0.002, 0.3362, 0.0569], ["S", 0.6684, 0.0021, 0.9953], ["S", 0.6681, 0.0033, 0.1174], ["O", 0.9254, 0.6701, 0.4816], ["O", 0.5223, 0.4803, 0.732], ["B", 0.3505, 0.3418, 0.425], ["B", 0.2521, 0.4851, 0.3927], ["O", 0.7247, 0.5815, 0.3808], ["B", 0.9541, 0.6798, 0.6194], ["N", 0.7536, 0.5087, 0.7251], ["Hf", 0.3372, 0.0718, 0.4725], ["B", 0.5073, 0.4517, 0.5766], ["B", 0.7538, 0.7565, 0.6646], ["O", 0.8306, 0.2425, 0.8653], ["N", 0.3028, 0.1253, 0.6392], ["B", 0.5913, 0.3718, 0.509], ["B", 0.2321, 0.9878, 0.7576], ["O", 0.2469, 0.7036, 0.8611], ["Hf", 0.3195, 0.5664, 0.5026], ["O", 0.5922, 0.8818, 0.6871], ["O", 0.5603, 0.0588, 0.2282], ["Hf", 0.3867, 0.8338, 0.6928], ["O", 0.4167, 0.3709, 0.6155], ["B", 0.7507, 0.4744, 0.5882], ["N", 0.6641, 0.6594, 0.8839], ["Hf", 0.753, 0.0247, 0.6291], ["N", 0.4303, 0.9659, 0.513], ["N", 0.4681, 0.1871, 0.3212], ["O", 0.864, 0.2533, 0.3726], ["O", 0.7079, 0.95, 0.4421], ["B", 0.5368, 0.8267, 0.547], ["N", 0.3184, 0.4954, 0.3408], ["O", 0.6669, 0.6125, 0.6582], ["B", 0.9237, 0.0145, 0.8506], ["O", 0.6564, 0.3229, 0.3862], ["O", 0.5563, 0.8071, 0.8892], ["B", 0.3423, 0.0314, 0.6683], ["O", 0.6265, 0.0019, 0.7958], ["N", 0.2039, 0.0268, 0.3256], ["O", 0.3538, 0.9526, 0.28], ["O", 0.9378, 0.4292, 0.3069], ["O", 0.6369, 0.3882, 0.8121], ["Hf", 0.6567, 0.1805, 0.8268], ["O", 0.854, 0.0691, 0.7098], ["B", 0.6759, 0.804, 0.8837], ["B", 0.5944, 0.6502, 0.5154], ["B", 0.1869, 0.516, 0.6859], ["Hf", 0.9399, 0.7042, 0.7416], ["N", 0.7274, 0.2048, 0.6487], ["O", 0.3591, 0.7779, 0.7693], ["B", 0.2498, 0.4963, 0.2959], ["Hf", 0.1884, 0.2104, 0.8151], ["O", 0.6951, 0.9054, 0.2268], ["O", 0.9015, 0.7464, 0.8202], ["O", 0.9677, 0.7661, 0.5802], ["N", 0.2438, 0.7118, 0.4883], ["O", 0.7287, 0.6788, 0.5023], ["O", 0.8898, 0.0049, 0.7919], ["B", 0.5984, 0.8201, 0.2644], ["O", 0.4714, 0.0996, 0.4112], ["B", 0.9315, 0.1871, 0.3963], ["O", 0.4665, 0.259, 0.5047], ["Hf", 0.0029, 0.8741, 0.513], ["O", 0.9462, 0.4402, 0.4692], ["N", 0.2708, 0.6403, 0.6541], ["O", 0.165, 0.5391, 0.3961], ["B", 0.3292, 0.046, 0.3071], ["O", 0.5724, 0.709, 0.791], ["O", 0.0829, 0.2066, 0.7518], ["B", 0.6332, 0.4426, 0.4096], ["N", 0.6377, 0.971, 0.5599], ["O", 0.8622, 0.1871, 0.2844], ["N", 0.4902, 0.4151, 0.4043], ["N", 0.4742, 0.0522, 0.8642], ["O", 0.136, 0.9191, 0.4487], ["B", 0.5005, 0.3148, 0.3021], ["N", 0.0463, 0.3989, 0.6663], ["B", 0.9496, 0.1022, 0.7484], ["O", 0.3516, 0.3916, 0.8342], ["O", 0.5324, 0.435, 0.2875], ["Hf", 0.0885, 0.0129, 0.3828], ["B", 0.0161, 0.2917, 0.6336], ["B", 0.872, 0.6907, 0.3778], ["N", 0.8689, 0.5225, 0.6154], ["Hf", 0.1682, 0.5791, 0.7986], ["O", 0.9107, 0.9813, 0.4913], ["B", 0.7101, 0.4027, 0.7665], ["B", 0.6082, 0.8106, 0.4454], ["B", 0.5825, 0.1656, 0.6507], ["N", 0.0546, 0.992, 0.855], ["N", 0.4647, 0.0272, 0.6514], ["O", 0.8945, 0.1709, 0.4509], ["N", 0.1925, 0.0332, 0.5439], ["B", 0.4699, 0.9533, 0.261], ["O", 0.6691, 0.1743, 0.5083], ["B", 0.9652, 0.2747, 0.8564], ["O", 0.2684, 0.1945, 0.4288], ["O", 0.2145, 0.5049, 0.5712], ["B", 0.4272, 0.2642, 0.6379], ["O", 0.0117, 0.5759, 0.7602], ["O", 0.5598, 0.7274, 0.404], ["Hf", 0.6915, 0.8853, 0.7538], ["O", 0.8022, 0.9244, 0.878], ["O", 0.4899, 0.8443, 0.2758], ["B", 0.2884, 0.6282, 0.5983], ["N", 0.5525, 0.7524, 0.4985], ["O", 0.071, 0.3968, 0.8383], ["B", 0.3443, 0.8158, 0.5218], ["N", 0.2738, 0.9455, 0.7121], ["Hf", 0.8534, 0.3909, 0.6813], ["O", 0.007, 0.142, 0.3733], ["N", 0.6306, 0.4321, 0.5633], ["N", 0.2847, 0.4289, 0.4391], ["Hf", 0.5391, 0.5207, 0.8098], ["Hf", 0.7731, 0.2889, 0.447], ["B", 0.5774, 0.0419, 0.5277], ["N", 0.3933, 0.7537, 0.5673], ["O", 0.9616, 0.1779, 0.6079], ["B", 0.2397, 0.0785, 0.5908], ["O", 0.7778, 0.8524, 0.6276], ["Hf", 0.5387, 0.5852, 0.3493], ["B", 0.6409, 0.5303, 0.7035], ["O", 0.7475, 0.302, 0.757], ["N", 0.4849, 0.539, 0.5429], ["O", 0.9697, 0.6512, 0.3786], ["O", 0.1182, 0.8735, 0.7852], ["O", 0.902, 0.8256, 0.3779], ["B", 0.7845, 0.5971, 0.4843], ["O", 0.2231, 0.5061, 0.7361], ["Hf", 0.0738, 0.6222, 0.4367], ["B", 0.5265, 0.198, 0.3735], ["B", 0.0233, 0.866, 0.8244], ["O", 0.2777, 0.1176, 0.7783], ["O", 0.182, 0.4895, 0.2561], ["O", 0.5528, 0.2796, 0.6554], ["N", 0.693, 0.4503, 0.4678], ["O", 0.0021, 0.169, 0.8622], ["Hf", 0.4371, 0.8538, 0.8448], ["O", 0.8073, 0.7934, 0.7169], ["B", 0.8358, 0.0271, 0.465], ["B", 0.8898, 0.2943, 0.3175], ["O", 0.6082, 0.7168, 0.2884], ["O", 0.0059, 0.7276, 0.6686], ["H", 0.636, 0.043, 0.2178], ["H", 0.888, 0.2159, 0.2483], ["H", 0.7677, 0.8823, 0.2215], ["H", 0.0078, 0.4671, 0.2786], ["H", 0.6153, 0.6075, 0.918], ["H", 0.7619, 0.6705, 0.8842], ["H", 0.4212, 0.0698, 0.8934], ["H", 0.0728, 0.9862, 0.8945]]}, "structure_after_r2scan": {"lattice_angstrom": [[11.0, 0.0, 0.0], [-5.5, 9.526, 0.0], [0.0, 0.0, 25.256]], "sites_fractional": [["Mo", 0.2059, 0.6938, 0.0555], ["S", 0.8725, 0.3608, 0.994], ["S", 0.8724, 0.3605, 0.1178], ["Mo", 0.3724, 0.0267, 0.0556], ["S", 0.0387, 0.6935, 0.9938], ["S", 0.0396, 0.694, 0.1176], ["Mo", 0.2052, 0.1934, 0.0557], ["S", 0.8713, 0.8599, 0.9945], ["S", 0.8725, 0.8608, 0.1178], ["Mo", 0.3712, 0.5261, 0.0565], ["S", 0.0385, 0.1938, 0.9939], ["S", 0.0391, 0.1941, 0.1177], ["Mo", 0.539, 0.8606, 0.0561], ["S", 0.206, 0.5269, 0.9939], ["S", 0.205, 0.5275, 0.1179], ["Mo", 0.5381, 0.3595, 0.056], ["S", 0.2052, 0.0267, 0.9936], ["S", 0.2058, 0.0267, 0.1175], ["Mo", 0.7049, 0.6931, 0.0566], ["S", 0.3719, 0.3604, 0.9941], ["S", 0.3714, 0.3591, 0.1181], ["Mo", 0.8719, 0.0275, 0.0559], ["S", 0.5373, 0.6919, 0.9953], ["S", 0.5382, 0.6935, 0.1184], ["Mo", 0.7055, 0.194, 0.0558], ["S", 0.3732, 0.8603, 0.9937], ["S", 0.372, 0.8603, 0.1177], ["Mo", 0.8726, 0.5272, 0.056], ["S", 0.5389, 0.1938, 0.9938], ["S", 0.5383, 0.193, 0.1177], ["Mo", 0.0389, 0.8601, 0.0558], ["S", 0.705, 0.5263, 0.9946], ["S", 0.7052, 0.5259, 0.118], ["Mo", 0.0391, 0.3608, 0.0558], ["S", 0.7054, 0.0275, 0.9941], ["S", 0.7058, 0.0279, 0.1177], ["O", 0.8806, 0.6474, 0.4887], ["O", 0.5877, 0.5738, 0.7271], ["B", 0.3106, 0.308, 0.4307], ["B", 0.2305, 0.4728, 0.4053], ["O", 0.6849, 0.5488, 0.3838], ["B", 0.9431, 0.633, 0.6113], ["N", 0.7785, 0.5281, 0.7113], ["Hf", 0.2972, 0.0416, 0.4789], ["B", 0.4685, 0.4301, 0.5826], ["B", 0.7959, 0.7849, 0.6444], ["O", 0.853, 0.2433, 0.8585], ["N", 0.2855, 0.1052, 0.6386], ["B", 0.5499, 0.3449, 0.5122], ["B", 0.2331, 0.9724, 0.7597], ["O", 0.3003, 0.7216, 0.8573], ["Hf", 0.2732, 0.5483, 0.503], ["O", 0.6215, 0.8733, 0.6786], ["O", 0.5304, 0.0426, 0.2365], ["Hf", 0.4203, 0.8135, 0.6828], ["O", 0.3936, 0.3569, 0.6261], ["B", 0.7124, 0.4444, 0.5865], ["N", 0.706, 0.6999, 0.8784], ["Hf", 0.7773, 0.0532, 0.6189], ["N", 0.3971, 0.95, 0.5252], ["N", 0.4236, 0.1545, 0.3285], ["O", 0.8464, 0.2479, 0.3762], ["O", 0.6632, 0.9234, 0.4453], ["B", 0.5076, 0.8096, 0.5523], ["N", 0.2803, 0.4804, 0.3517], ["O", 0.7, 0.6406, 0.643], ["B", 0.9555, 0.047, 0.8401], ["O", 0.6148, 0.2881, 0.3925], ["O", 0.5952, 0.8414, 0.8905], ["B", 0.3059, 0.0012, 0.67], ["O", 0.6631, 0.0105, 0.7767], ["N", 0.1593, 0.9904, 0.3314], ["O", 0.3141, 0.9259, 0.2832], ["O", 0.9558, 0.4423, 0.3198], ["O", 0.6822, 0.4609, 0.8042], ["Hf", 0.6921, 0.1774, 0.8119], ["O", 0.8837, 0.0789, 0.6955], ["B", 0.7148, 0.8429, 0.8796], ["B", 0.5447, 0.621, 0.5203], ["B", 0.1762, 0.4886, 0.6934], ["Hf", 0.9986, 0.7349, 0.7255], ["N", 0.7039, 0.1842, 0.652], ["O", 0.3688, 0.7782, 0.7574], ["B", 0.2227, 0.4783, 0.3039], ["Hf", 0.2214, 0.2234, 0.8011], ["O", 0.6718, 0.8929, 0.2388], ["O", 0.909, 0.7871, 0.7942], ["O", 0.9488, 0.7403, 0.5845], ["N", 0.1948, 0.6983, 0.5096], ["O", 0.6799, 0.6511, 0.5074], ["O", 0.917, 0.0368, 0.7812], ["B", 0.5615, 0.7965, 0.2696], ["O", 0.4262, 0.0629, 0.4173], ["B", 0.8973, 0.166, 0.3992], ["O", 0.4246, 0.2334, 0.5071], ["Hf", 0.96, 0.8527, 0.5209], ["O", 0.9214, 0.4276, 0.4729], ["N", 0.2812, 0.6043, 0.6622], ["O", 0.1843, 0.5624, 0.4242], ["B", 0.2869, 0.0144, 0.3128], ["O", 0.5916, 0.7528, 0.7933], ["O", 0.1202, 0.205, 0.7352], ["B", 0.592, 0.4113, 0.4142], ["N", 0.6119, 0.9534, 0.5627], ["O", 0.8628, 0.2056, 0.2857], ["N", 0.449, 0.3826, 0.4086], ["N", 0.5106, 0.0582, 0.848], ["O", 0.0934, 0.8814, 0.456], ["B", 0.4537, 0.2814, 0.3094], ["N", 0.0421, 0.3909, 0.6684], ["B", 0.9813, 0.117, 0.7338], ["O", 0.3828, 0.4048, 0.8202], ["O", 0.4847, 0.4012, 0.2939], ["Hf", 0.0486, 0.9829, 0.3893], ["B", 0.0488, 0.3553, 0.6132], ["B", 0.832, 0.66, 0.3834], ["N", 0.8412, 0.4825, 0.602], ["Hf", 0.1829, 0.5975, 0.799], ["O", 0.8738, 0.9562, 0.4886], ["B", 0.7403, 0.4455, 0.7592], ["B", 0.567, 0.7834, 0.4501], ["B", 0.5601, 0.1457, 0.6584], ["N", 0.0705, 0.0082, 0.8435], ["N", 0.4384, 0.0077, 0.6647], ["O", 0.8508, 0.1451, 0.4528], ["N", 0.1499, 0.0177, 0.5472], ["B", 0.4334, 0.9304, 0.2652], ["O", 0.6372, 0.1577, 0.5122], ["B", 0.9936, 0.299, 0.8529], ["O", 0.2257, 0.1599, 0.4337], ["O", 0.1648, 0.4709, 0.5812], ["B", 0.4071, 0.2451, 0.6427], ["O", 0.0244, 0.5955, 0.7635], ["O", 0.5244, 0.6959, 0.4095], ["Hf", 0.7359, 0.8848, 0.7422], ["O", 0.8346, 0.9669, 0.8697], ["O", 0.4488, 0.8165, 0.277], ["B", 0.2707, 0.6, 0.6076], ["N", 0.5058, 0.7271, 0.5032], ["O", 0.0867, 0.4347, 0.8481], ["B", 0.3085, 0.8023, 0.5383], ["N", 0.2044, 0.9122, 0.7082], ["Hf", 0.8511, 0.3851, 0.6747], ["O", 0.9668, 0.1125, 0.3773], ["N", 0.587, 0.407, 0.5662], ["N", 0.2478, 0.3955, 0.4477], ["Hf", 0.5709, 0.5605, 0.8056], ["Hf", 0.7461, 0.2755, 0.4518], ["B", 0.5482, 0.0258, 0.534], ["N", 0.3683, 0.7366, 0.5798], ["O", 0.9518, 0.2322, 0.5918], ["B", 0.2094, 0.0634, 0.5929], ["O", 0.8145, 0.8829, 0.608], ["Hf", 0.5031, 0.5567, 0.3536], ["B", 0.6865, 0.5781, 0.6934], ["O", 0.7611, 0.3301, 0.7543], ["N", 0.436, 0.5119, 0.5488], ["O", 0.9304, 0.6209, 0.3879], ["O", 0.1482, 0.8649, 0.7974], ["O", 0.8609, 0.7941, 0.3827], ["B", 0.7393, 0.5728, 0.4895], ["O", 0.2038, 0.4778, 0.7453], ["Hf", 0.0439, 0.6233, 0.4491], ["B", 0.4834, 0.1635, 0.3803], ["B", 0.0344, 0.8785, 0.8149], ["O", 0.3027, 0.1104, 0.7744], ["O", 0.168, 0.4686, 0.2601], ["O", 0.5304, 0.26, 0.6615], ["N", 0.6542, 0.4259, 0.4719], ["O", 0.0446, 0.2029, 0.8491], ["Hf", 0.4823, 0.8577, 0.8312], ["O", 0.8602, 0.8214, 0.6953], ["B", 0.7937, 0.0003, 0.4656], ["B", 0.89, 0.3024, 0.3236], ["O", 0.563, 0.6864, 0.2923], ["O", 0.0204, 0.656, 0.6561], ["H", 0.6136, 0.0349, 0.2311], ["H", 0.9104, 0.2478, 0.253], ["H", 0.7496, 0.8761, 0.2393], ["H", 0.0135, 0.477, 0.288], ["H", 0.6578, 0.6474, 0.9123], ["H", 0.7999, 0.7032, 0.8767], ["H", 0.4461, 0.0639, 0.8753], ["H", 0.1113, 0.0146, 0.8804]]}, "definitions": "The barrier for holes is the channel's valence edge less the insulator's, and that for electrons is the insulator's conduction edge less the channel's. By our own rule, the glass's valence edge passes over one filled level for every 20 anions, which in oxides usually puts it 0.2 to 0.7 eV under the highest, and with nitrogen can put it further. Its conduction edge passes over up to as many empty levels that are spread over fewer than ten atoms.", "run_times": ["r²SCAN and HSE06 on the channel in our DFT code, 2 runs (3 to 12 atoms): 8 to 30 s each on 16 vCPUs (AMD EPYC, Intel Xeon).", "melt, quench and vibrations of the glass with PET-MAD, 6 runs (122 atoms): 2,668 to 2,915 s each on 4 vCPUs (AMD EPYC).", "r²SCAN relaxation of the glass in our DFT code, 6 runs (122 atoms): 206 to 900 s each on 16 vCPUs (AMD EPYC).", "levels of the glass in our DFT code, once with HSE06 and twice with dielectric-dependent PBE0, 6 runs (122 atoms): 377 to 585 s each on 16 vCPUs (AMD EPYC, Intel Xeon).", "melt and quench of the film with PET-MAD, 16 runs (148 atoms): 1,436 to 3,678 s each on 4 vCPUs (AMD EPYC, Intel Xeon).", "relaxation of the sheet on the film with PET-MAD and D3, 16 runs (184 atoms): 449 to 815 s each on 4 vCPUs (AMD EPYC).", "r²SCAN+rVV10 relaxation of the stack in our DFT code, 16 runs (184 atoms): 86 to 371 s each on 16 vCPUs (AMD EPYC, Intel Xeon)."]}